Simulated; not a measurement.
{"formula": "RuIrO4", "space_group": "Cmmm", "property": "optical response and colour of a metal", "method": {"name": "r²SCAN", "program": "dft", "known_error": "In our tests on 21 metals, its reflectance near 633 nm missed the measured one by 4 percentage points in the median, but by 19 to 28 in copper, TiN and AuAl₂, and in an earlier test by 38 in VN."}, "notes": ["The spectrum is that of independent particles, without local fields or spin–orbit coupling. The free electrons' damping isn't calculated, but taken as 0.1 eV. The transitions between bands are smeared by 0.1 eV, and their lifetimes, which would smooth peaks and dips, are left out.", "A reflectance is a flat surface's at normal incidence, and the colour is that of its mirror reflection in daylight. They and ε are means over polarisations. The film is free-standing and has that mean ε, and the sunlight is AM1.5G. The sphere is far smaller than the wavelength, and a value for a range is a mean over photon energy. The dip is the lowest clear local minimum from 390 to 750 nm, and its place is only rough.", "These are the figures of the magnetic order that is given, and can change much with that order. The plasma energy and colour can be far off if the moments are false.", "The lowest plasmon is taken as the first energy at which ε₁ rises through zero with an ε₂ under 2, or under 5 if that zero is sharp. The strongest peak of energy loss can lie far higher. Over 8 eV ε₁ often grazes zero, so the plasmon can be many eV wide, and another zero could have counted. Its energy hasn't been tested against measurement.", "The remaining notes are on the crystal's structure and ground state.", "Without a U, r²SCAN can turn an insulating oxide or halide with moments into a metal.", "The magnetic orders were compared without spin–orbit coupling, which is strong on Ru, and can change which is lowest.", "r²SCAN can give a metal moments that are too large, or that the real one lacks, and can choose the wrong order."], "structure": {"cell": {"a": 6.344, "b": 6.348, "c": 3.137}, "sites": [["Ru", "2a", 0, 0, 0], ["Ir", "2c", 0.5, 0, 0.5], ["O", "4g", 0.307, 0, 0], ["O", "4j", 0, 0.1919, 0.5]], "relaxed_in": "r²SCAN", "starting_structure": "a calculated one from the Open Quantum Materials Database"}, "values": {"unscreened_plasma_energy_of_free_electrons_eV": 2.48, "least_unscreened_plasma_energy_over_polarisations_eV": 1.99, "polarisation_of_plasmon_and_onset": "along a", "lowest_plasmon_eV": 8.67, "interband_onset_eV": null, "reflectance_percent": {"450 nm": 19, "550 nm": 23, "633 nm": 40, "650 nm": 42}, "permittivity_at_633_nm": {"ε1": -1.7, "ε2": 6.2}, "dip_in_reflectance": {"wavelength_nm": 490, "reflectance_percent": 13}, "interband_ε2": {"0.5 eV": 55, "0.75 eV": 32, "1 eV": 20, "1.25 eV": 14, "1.5 eV": 9.8, "2 eV": 5.6, "3 eV": 4.3, "5 eV": 5.7}, "plasmonic_quality_−ε1/ε2_at_633_nm": 0.28, "colour_CIELAB": {"L*": 57, "a*": 20, "b*": 12, "C*": 24}, "sunlight_absorbed_by_an_opaque_piece_percent": 56, "daylight_through_a_10_nm_film_percent": 71, "width_of_hyperbolic_range_eV": 0.0, "absorption_of_a_small_sphere_in_water_um2_per_um3": {"400 to 700 nm": 19, "700 to 1350 nm": 13}, "mean_interband_ε2_from_800_to_2500_nm": 24}, "ground_state": {"method": "r²SCAN", "program": "dft", "energy_above_hull_meV_per_atom": 0, "magnetic_order": "antiferromagnetic"}, "notes_on_the_results": {"notes": ["The free electrons' plasma energy is 2.48 eV (3.2 along a, 2.1 along b and 2.0 along c). The plasmon is given for light polarised along a, where the crystal conducts best. That polarisation's ε₁ first rises through zero at 2.18 eV, but with an ε₂ of 2.8 that is too damped to count as a plasmon. With such a loss a zero counts only if its width is under a fifth of its energy, and this one's width is 0.70 eV. The lowest zero that is sharp, or has little loss, is the plasmon at 8.67 eV.", "Up to 8 eV, the mean ε₂ of the transitions between bands has local peaks of 6.5 at 3.7 eV, 6.8 at 5.7 eV and 8.0 at 7.5 eV. For light polarised along a, the ε₂ of the transitions between bands is already over 1 at 0.3 eV, the lowest energy that is looked at, so no onset is given. A clear window, in which it stays under 1 just above the plasmon, is looked for only where the plasmon lies under 5 eV.", "At 633 nm, by axis, ε is −1.4 + 4.8i along a, −0.60 + 4.3i along b and −3.2 + 9.5i along c. Depending on the polarisation, it reflects 38% along a, 32% along b and 50% along c, a contrast of 17 points by the unrounded values.", "Between 0.5 and 5 eV, a small sphere of it in water absorbs with its most prominent peak at 2.09 eV, where its cross-section for each volume is 33 μm² per μm³ and ε is −0.70 + 3.6i for the polarisation that absorbs most. The sphere's plasmon needs ε₁ near −3.5 and a small ε₂.", "From 2.04 eV to 2.41 eV, ε₁ is negative for one polarisation and positive for another, and that is the widest of several such stretches. But to count as hyperbolic it has to be larger in size than ε₂ in both, and no such range is 0.05 eV wide. Within that stretch it comes nearest at 2.19 eV, where ε is 0.07 + 2.8i along a, 1.3 + 2.6i along b and −2.4 + 5.1i along c.", "The remaining notes are on the crystal's structure and ground state.", "The crystal's relaxation began in space group P2/m with 6 atoms in the primitive cell, and ended within 0.03 Å of the higher symmetry of space group Cmmm."]}, "run_times": {"this_property": ["r²SCAN single point with independent-particle optics (12 atoms, 672 k-points, 63 empty bands, spin-polarised): 98 min on 16 vCPUs (AMD EPYC)."]}}